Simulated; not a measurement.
{"property": "core-level binding energies and their shifts (XPS)", "surface": "hydroxylated α-Al₂O₃(0001), with 15.3 bridging OH per nm²", "species": "EtCOOH (propionic acid), adsorbed whole. No atom of it is within bonding distance of the surface. It donates 1 hydrogen bond and accepts 2 hydrogen bonds.", "structure_from": "r²SCAN+rVV10 in our DFT code relaxed it, after a search with a learned potential. It's the lowest structure found in which the adsorbate stays whole, and its reactions, which may lead lower, weren't searched for. In that functional it lies at -1.04 eV from the clean slab and the free adsorbate.", "series": ["Core levels after adsorption of the carboxylic acids, RCOOH, on hydroxylated α-Al₂O₃(0001), with 15.3 bridging OH per nm², changing the group R", "Core levels after adsorption of ethyl compounds, EtX, on hydroxylated α-Al₂O₃(0001), with 15.3 bridging OH per nm², changing the head group X", "Core levels after adsorption of EtCOOH on hydroxylated crystalline oxides, changing the oxide", "Core levels after adsorption of EtCOOH on the metals, nitrides and oxides that meet in selective deposition, changing the surface", "Core levels after adsorption of EtCOOH on α-Al₂O₃(0001), changing how the surface is ended"], "slab": "The slab was cut from the bulk crystal, with 4 Al–O₃–Al layers, of which the lowest is held. Each outer Al was replaced by three H. Its back is bare and relaxed. Here its cell has 49 Al, 86 O, 27 H and 3 C in all, on 1.37 nm², which makes 0.73 of the added species per nm².", "definition": "A binding energy is the energy that takes one electron out of that atom's core shell, with the other electrons relaxed and the nuclei held, as in the main line of an X-ray photoelectron spectrum (XPS). It counts from the clean face's vacuum level, with the substrate's own lines held where they are on the clean face, as spectra are aligned in practice. A measured spectrum counts from the sample's Fermi level, and so lies several eV lower, so it's the distances between the lines here, the substrate's included, that compare with one. A shift is this line less the other, so that a positive one is a higher binding energy. Its initial-state part is the change in the depth of the shell's Kohn–Sham level without a hole, and its final-state part is the rest, which is negative where the hole is better screened. Satellites, multiplets and vibrations are left out.", "method": "Plane-wave PAW DFT in VASP 6.6.1, in r²SCAN, HSE06 and PBEsol, all on that one structure, with a cutoff of 450 eV, real-space projectors, Gaussian smearing of 0.05 eV, the Γ point, and the Coulomb kernel cut off across the vacuum. The PAW files are Al_GW, O, H and C. Each energy is the difference of two self-consistent total energies, with and without the hole (ΔSCF). The hole is spherical and has no spin, and the rest of the core is frozen. The runs have no spin. The electron leaves the slab. Our own classical correction turns the thin slab, with a hole in every cell, into a thick solid with one hole. It treats the hole as a charge in a layered dielectric (after Komsa and Pasquarello, Phys. Rev. Lett. 110, 095505, 2013), whose permittivity is the slab's own answer to a field in r²SCAN. With a hole the bands' fillings are held, with few or no empty bands, so VASP's warnings of too few bands and of their order are expected. The energy is minimised until a step gains under 3 meV, or for at most 16 steps (twice, if those still gain over 30), in PBEsol from the ground state's orbitals, and then in each other functional from the last one's. That aims at the state which grows out of the ground state, though where the hole pulls an empty level down, electrons can drift into it. Charges are Bader's, from critic2, and count the hole's own. They're only a rough guide to a shift, since a hole makes its atom's basin swell, and the border between two atoms of one element moves easily. So a species' gain of Bader electrons overstates what the hole draws from the slab, most of all where its atom is bonded to the surface. A bond here is a distance within about 0.4 Å of the sum of two covalent radii.", "scale": "The calculation gives only differences, so each functional is made to match one measured line of each element, which no shift depends on: O 1s at 539.9 eV in H2O gas (as given by Ozaki et al., 2016); C 1s at 290.84 eV in CH4 gas (as given by Wang and Chong, 2025); Al 2p3/2 at 72.7 eV from the Fermi level in aluminium (as given by Preobrajenski et al., 2021), with HSE06 made to match r²SCAN on AlCl3 gas instead. ", "known_errors": "Our lab check was on OH, water and small molecules on oxides, half of them on TiO₂. r²SCAN missed 14 measured shifts between two lines of one element in one sample by 0.30 eV on average, or 11% of their mean size (HSE06 by 0.31 eV and PBEsol by 0.29 eV), and by 1.1 at most, and had the right sign in 14 of the 14 of 0.2 eV or more. It missed 4 distances between lines of unlike elements by 0.34 eV on average, or 0.16% (HSE06 by 0.26 eV and PBEsol by 0.53 eV), and by 0.5 at most. That met our own marks. The scale of Al is set in a metallic crystal, and carries over to other materials less well. On such scales r²SCAN's binding energies of gases were off from measurements by -0.1 to +0.1 eV for Sn, -1.2 to -0.3 eV for Ti, -1.1 to -0.3 eV for Cr, +0.3 to +0.4 eV for Fe and +0.2 to +0.9 eV for Co (at most 0.3%), and no other element was tested. A distance between such a line and another element's has that error too, and shifts between like compounds should be surer. On the molecules by which we chose the PAW files, r²SCAN's shifts differed on average from those of all-electron PySCF, whose whole core relaxes, by 0.03 eV for O (2%; 8 molecules; 0.05 eV in the final-state part alone), 0.05 eV for C (1%; 10 molecules; 0.03 eV in the final-state part alone) and 0.15 eV for Al (6%; 6 molecules; 0.09 eV in the final-state part alone). In tests on a few insulators and semiconductors, a line moved by 0.03 eV on average and 0.16 at most with the holes twice as far apart, at the same coverage (21 holes, in PBEsol); by 0.03 eV on average and 0.10 at most with a thicker slab (9 holes, in PBEsol); by 0.01 eV on average and 0.08 at most with a finer k-mesh (15 holes, in PBEsol); by 0.03 eV on average and 0.13 at most with a cutoff of 600 eV and exact projectors (9 holes, in r²SCAN). Between our thin slabs of one compound, the distance of the substrate's own lines from each other varies by up to about 0.4 eV (0.7 in SrTiO₃). No shift of a surface species from a free molecule was checked against measurements, and such a one also has the error of the face's vacuum level. The lines are for this coverage, and include the field of the species in the other cells. In three PBEsol tests outside metals, a quarter of the coverage moved a line by 0.14 to 0.37 eV, or 14 to 27% of the species' change to the vacuum level. A line also depends on its structure: bonds 0.02 Å shorter moved one molecule's Hf 4f by 0.22 eV.", "substrate": {"about": "Its own lines are of a hole on one atom near the clean slab's middle, which is only 4 Å under its outermost atoms, moved by their initial-state shifts to the mean of that element's atoms there.", "binding_energy_eV": {"Al 2p3/2": {"r²SCAN": 77.52, "HSE06": 77.42, "PBEsol": 77.28}, "O 1s": {"r²SCAN": 534.24, "HSE06": 534.16, "PBEsol": 534.34}}, "standard_deviation_of_those_atoms'_levels_in_r²SCAN_eV": {"Al": 0.13, "O": 0.04}, "electronic_permittivity_in_the_slab's_middle_in_r²SCAN": 3.1, "change_of_the_vacuum_level_from_the_clean_face's_in_r²SCAN_eV": 0.0}, "lines": [{"line": "O 1s", "atom": "O1", "which_is": "O in EtCOOH (which has no bond to the surface), bonded to H and C", "atoms_like_it_with_itself": 1, "bond_lengths_ang": {"H": [1.05], "C": [1.31]}, "hydrogen_bonds": ["donated to O, 1.46 Å from the H"], "height_over_the_clean_face's_outermost_heavy_atom_ang": 2.4, "binding_energy_eV": {"r²SCAN": 537.51, "HSE06": 537.5, "PBEsol": 537.49}, "shifts": [{"from": "the substrate's own line", "eV": {"r²SCAN": 3.27, "HSE06": 3.34, "PBEsol": 3.15}, "initial-state_part_in_r²SCAN_eV": 2.49, "final-state_part_in_r²SCAN_eV": 0.78}, {"from": "free EtCOOH's O bonded to H and C", "eV": {"r²SCAN": -2.49, "HSE06": -2.52, "PBEsol": -2.52}, "initial-state_part_in_r²SCAN_eV": -1.07, "final-state_part_in_r²SCAN_eV": -1.42}], "in_r²SCAN": {"bader_charge_without_and_with_the_hole_e": [-1.29, -0.74], "species'_gain_of_bader_electrons_with_the_hole": 0.12, "correction_for_the_hole's_images_already_included_eV": 2.61}}, {"line": "C 1s", "atom": "C2", "which_is": "C in EtCOOH (which has no bond to the surface), bonded to 2 O and C", "atoms_like_it_with_itself": 1, "bond_lengths_ang": {"O": [1.23, 1.31], "C": [1.51]}, "height_over_the_clean_face's_outermost_heavy_atom_ang": 3.1, "rerun": "So r²SCAN and HSE06 were run again from r²SCAN's own ground state, which stops sooner, with less of that transfer, and those are the values here. Where a transfer is real, the first value may be the better one. PBEsol's correction for the images takes the new dipole too. At first r²SCAN gave 293.06 eV.", "doubt": "Its energy was slow to settle, probably as electrons drifted into a level that the hole pulls down. So every functional's value may include some or all of that transfer, and a measured line may be split, or lie higher. ", "binding_energy_eV": {"r²SCAN": 293.48, "HSE06": 293.71, "PBEsol": 293.31}, "shifts": [{"from": "free EtCOOH's C bonded to 2 O and C", "eV": {"r²SCAN": -1.49, "HSE06": -1.48, "PBEsol": -1.56}, "initial-state_part_in_r²SCAN_eV": -0.34, "final-state_part_in_r²SCAN_eV": -1.15}], "in_r²SCAN": {"bader_charge_without_and_with_the_hole_e": [1.64, 0.47], "species'_gain_of_bader_electrons_with_the_hole": 0.14, "correction_for_the_hole's_images_already_included_eV": 2.67}}, {"line": "O 1s", "atom": "O3", "which_is": "O in EtCOOH (which has no bond to the surface), bonded to C", "atoms_like_it_with_itself": 1, "bond_lengths_ang": {"C": [1.23]}, "hydrogen_bonds": ["accepted from O, 1.97 Å from the H", "accepted from O, 1.97 Å from the H"], "height_over_the_clean_face's_outermost_heavy_atom_ang": 2.5, "binding_energy_eV": {"r²SCAN": 536.56, "HSE06": 536.53, "PBEsol": 536.61}, "shifts": [{"from": "the substrate's own line", "eV": {"r²SCAN": 2.32, "HSE06": 2.38, "PBEsol": 2.27}, "initial-state_part_in_r²SCAN_eV": 1.63, "final-state_part_in_r²SCAN_eV": 0.69}, {"from": "free EtCOOH's O bonded to C", "eV": {"r²SCAN": -1.5, "HSE06": -1.53, "PBEsol": -1.51}, "initial-state_part_in_r²SCAN_eV": -0.35, "final-state_part_in_r²SCAN_eV": -1.15}], "in_r²SCAN": {"bader_charge_without_and_with_the_hole_e": [-1.24, -0.7], "species'_gain_of_bader_electrons_with_the_hole": 0.09, "correction_for_the_hole's_images_already_included_eV": 2.64}}, {"line": "C 1s", "atom": "C4", "which_is": "C in EtCOOH (which has no bond to the surface), bonded to 2 H and 2 C", "atoms_like_it_with_itself": 1, "bond_lengths_ang": {"H": [1.09, 1.09], "C": [1.51, 1.52]}, "height_over_the_clean_face's_outermost_heavy_atom_ang": 4.5, "binding_energy_eV": {"r²SCAN": 290.32, "HSE06": 290.38, "PBEsol": 290.31}, "shifts": [{"from": "free EtCOOH's C bonded to 2 H and 2 C", "eV": {"r²SCAN": -1.11, "HSE06": -1.1, "PBEsol": -1.14}, "initial-state_part_in_r²SCAN_eV": -0.37, "final-state_part_in_r²SCAN_eV": -0.74}], "in_r²SCAN": {"bader_charge_without_and_with_the_hole_e": [0.03, -1.07], "species'_gain_of_bader_electrons_with_the_hole": 0.07, "correction_for_the_hole's_images_already_included_eV": 2.84}}, {"line": "C 1s", "atom": "C5", "which_is": "C in EtCOOH (which has no bond to the surface), bonded to 3 H and C", "atoms_like_it_with_itself": 1, "bond_lengths_ang": {"H": [1.09, 1.09, 1.09], "C": [1.52]}, "height_over_the_clean_face's_outermost_heavy_atom_ang": 5.3, "binding_energy_eV": {"r²SCAN": 290.08, "HSE06": 290.11, "PBEsol": 290.05}, "shifts": [{"from": "free EtCOOH's C bonded to 3 H and C", "eV": {"r²SCAN": -0.85, "HSE06": -0.85, "PBEsol": -0.89}, "initial-state_part_in_r²SCAN_eV": -0.24, "final-state_part_in_r²SCAN_eV": -0.61}], "in_r²SCAN": {"bader_charge_without_and_with_the_hole_e": [0.01, -1.11], "species'_gain_of_bader_electrons_with_the_hole": 0.05, "correction_for_the_hole's_images_already_included_eV": 2.93}}], "agreement_of_the_functionals": {"shifts_whose_sign_they_agree_on": 7, "shifts_whose_sign_they_disagree_on": 0, "their_mean_span": "0.08 eV, or 4% of the shifts' mean size"}, "clean_face's_top_atoms'_binding_energies_in_r²SCAN_eV": ["O bonded to H and 2 Al, 0.0 Å deep: 535.89", "O bonded to 4 Al, 2.2 Å deep: 534.48"], "structure": {"about": "In Å, with z along the outward normal. The atoms with lines are numbered, and the rest of the species and the slab's nearest atoms follow.", "cell_ang": [[12.576, 0.0, 0.0], [-6.288, 10.891, 0.0], [0.0, 0.0, 24.0]], "atoms": ["O1 0.00 0.00 0.00", "C2 -0.95 0.63 0.65", "O3 -1.76 1.38 0.11", "C4 -0.96 0.35 2.13", "C5 -2.00 1.14 2.89", "H -1.97 0.89 3.95", "H -1.82 2.21 2.78", "H -3.00 0.94 2.51", "H 0.05 0.53 2.50", "H -1.12 -0.73 2.24", "H -0.02 0.27 -1.01", "O 0.11 0.62 -2.43", "H 0.85 1.27 -2.45", "H -1.45 2.40 -1.55", "H -2.38 0.57 -1.57", "H -0.26 -2.29 -1.60", "Al 0.48 -0.92 -3.36", "H 2.19 -1.17 -1.57", "O -0.65 -2.02 -2.44", "O -2.48 0.21 -2.46", "O -1.57 2.63 -2.48", "O 2.01 -1.38 -2.49", "Al -1.33 1.16 -3.67", "O 2.93 1.08 -2.45", "H 3.31 0.79 -1.61", "H -3.67 2.79 -2.42", "O 1.12 3.28 -2.49", "H 1.27 3.52 -1.57"]}, "run_times": ["the ground state of a slab in VASP, in PBEsol and then r²SCAN and then HSE06, with its answer to a field (165 atoms): 2,302 s on 16 vCPUs (Intel Xeon).", "a core hole of a slab in VASP, in PBEsol and then r²SCAN and then HSE06, 5 runs (165 atoms): 1,020 to 1,521 s each on 16 vCPUs (AMD EPYC, Intel Xeon).", "a core hole of a slab in VASP, in r²SCAN and then HSE06 (165 atoms): 1,565 s on 16 vCPUs (AMD EPYC)."]}